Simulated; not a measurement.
{"formula": "La6Mg23P", "space_group": "Fm-3m", "property": "vacancy", "of": {"defect": "P vacancy", "charge": 0}, "method": {"name": "r²SCAN supercell, relaxed in a fixed cell", "program": "dft", "known_error": "In 25 pure metals the vacancy's energy was 0.3 eV from the measured one on average and up to 1.1 eV off; no alloy or metallic compound was checked, and of magnetic compounds only two oxides, whose O vacancies were 0.3 and 0.9 eV too high."}, "notes": ["It is in a supercell of 60 atoms that repeats every 10.3 Å.", "Its cell was run without spin, so no moment was looked for.", "In the compound the chemical potential of P is at most its element's, and wherever it is lower, the vacancy costs less by as much."], "structure": {"cell": {"a": 14.628}, "sites": [["La", "24e", 0.2979, 0, 0], ["Mg", "4a", 0, 0, 0], ["Mg", "24d", 0, 0.25, 0.25], ["Mg", "32f", 0.1221, 0.1221, 0.1221], ["Mg", "32f", 0.3272, 0.3272, 0.3272], ["P", "4b", 0.5, 0.5, 0.5]], "relaxed_in": "r²SCAN", "starting_structure": "a measured one from the Crystallography Open Database"}, "values": {"formation_energy_with_its_atom_put_in_its_element_eV": 4.25, "the_same_with_no_atom_moved_eV": 4.28, "element_as": "black P (space group Cmce; measured enthalpies usually start from red P or else from white P, which lies higher)", "change_of_net_moment_muB": null}, "ground_state": {"method": "r²SCAN", "program": "dft", "energy_above_hull_meV_per_atom": 0, "magnetic_order": "none"}, "notes_on_the_results": {"notes": ["Relaxing moves the nearest atoms: 6 La by 0.04 Å outwards on average.", "A learned potential (PET-OMat) gave DFT its first guess, and found no other low minimum by pushing the atoms around this vacancy."]}, "run_times": {"this_property": ["The learned potential PET-OMat, relaxations of a supercell with a vacancy (59 atoms, 1 defect position): 21 s on 16 vCPUs (AMD EPYC).", "r²SCAN relaxation in a fixed cell, 2 runs (18 k-points): 22 s (60 atoms, 3 steps) and 44 s (59 atoms, 5 steps) on 16 vCPUs (Intel Xeon).", "r²SCAN single point, 3 runs: from 29 s (59 atoms, 18 k-points) to 67 s (59 atoms, 96 k-points) on 16 vCPUs (Intel Xeon), summing to 2.2 min.", "r²SCAN single point (30 atoms, 36 k-points): 48 s on 4 vCPUs (Intel Xeon).", "Together these used 62 vCPU-minutes.", "Its runs, timed or not, include those on the perfect crystal, but not any shared ones behind its element's energy."]}}